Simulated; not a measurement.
{"formula": "HfZr6Al", "space_group": "P4/mmm", "property": "relaxed structure and formation energy", "method": {"name": "r²SCAN", "program": "dft", "known_error": "On alloys and other crystals with few anions or none in our tests, it missed measured formation enthalpies by 0.05 eV per atom and volumes by 1.5% on average. Its competing phases and elements may have used any of our builds. Put on one zero, their energies agreed within 0.13 meV per atom in nine of ten, but about one magnetic run in fifty ended in another state."}, "notes": ["A learned potential took the relaxation's first steps, and DFT finished it. No distortion of lower symmetry was looked for, except any that an order of spins or orbitals brings, so the crystal may be unstable against one.", "The values with spin–orbit coupling rest on a further run, with no atom moved. All the others leave it out.", "The hull is built from a list of measured and predicted phases of these elements, in the same method. Most of those were relaxed by a learned potential and then loosely by DFT, which in a few left the potential's cell as it was.", "In our tests the cohesive energies of 22 transition metals missed by 0.4 eV per atom on average, and a compound carries its elements' errors in proportion.", "The states at the Fermi level are averaged over about 0.1 eV.", "A label such as Zr1 counts that element's sites, in the structure's order.", "The formation energy is relative to hcp Hf, ω-Zr (lower in r²SCAN than its usual form) and fcc Al.", "Our list of phases has no other structure of this formula, so none was compared."], "structure": {"cell": {"a": 6.435, "c": 4.271}, "sites": [["Hf", "1a", 0, 0, 0], ["Zr", "2f", 0, 0.5, 0], ["Zr", "4k", 0.2559, 0.2559, 0.5], ["Al", "1c", 0.5, 0.5, 0]], "relaxed_in": "r²SCAN", "before_relaxation": {"source": "a calculated one from the Alexandria database", "space_group": "P4/mmm", "cell": {"a": 6.448, "c": 4.251}, "sites": [["Hf", "1a", 0, 0, 0], ["Zr", "2f", 0, 0.5, 0], ["Zr", "4k", 0.2565, 0.2565, 0.5], ["Al", "1c", 0.5, 0.5, 0]]}}, "values": {"formation_energy_eV_per_atom": -0.101, "energy_above_hull_meV_per_atom": 65, "cohesive_energy_eV_per_atom": 5.61, "band_gap_eV": 0.0, "states_at_fermi_level_per_eV_per_atom": 1.18, "unenhanced_sommerfeld_coefficient_mJ_per_K2_per_mol_of_atoms": 2.78, "density_g_per_cm3": 7.07, "volume_Å3_per_atom": 22.1, "magnetic_order": "none", "formation_energy_with_spin_orbit_eV_per_atom": -0.103, "band_gap_with_spin_orbit_eV": 0.0, "states_at_fermi_level_with_spin_orbit_per_eV_per_atom": 1.17, "dimensions_of_bonding": 3, "is_polar": false, "nearest_neighbours_Å": {"Zr–Al": 3.08, "Zr–Zr": 3.12, "Hf–Zr": 3.16}, "neighbours": {"Hf": "12 Zr (8 at 3.16 and 4 at 3.22 Å) [cuboctahedron]", "Zr1": "8 Zr at 3.12 Å, 2 Hf at 3.22 Å and 2 Al at 3.22 Å [cuboctahedron]", "Zr2": "2 Al at 3.08 Å, 8 Zr (4 at 3.12, 2 at 3.14 and 2 at 3.29 Å) and 2 Hf at 3.16 Å [cuboctahedron]", "Al": "12 Zr (8 at 3.08 and 4 at 3.22 Å) [cuboctahedron]"}, "lowest_mixture_of_other_formulas": [{"formula": "Zr3Al", "space_group": "Pm-3m", "share_of_atoms": 0.5, "formation_energy_eV_per_atom": -0.309, "structure_is_from": "the Materials Project"}, {"formula": "HfZr2", "space_group": "P6/mmm", "share_of_atoms": 0.375, "formation_energy_eV_per_atom": -0.03, "structure_is_from": "OQMD"}, {"formula": "Zr", "share_of_atoms": 0.125}], "energy_above_that_mixture_meV_per_atom": 65}, "notes_on_the_results": {"notes": ["No lower state came from starting with parallel or opposed spins."]}, "run_times": {"relaxation_and_ground_state": ["The learned potential PET-MAD, first guess at the structure, which DFT may not use (8 atoms): 10 s on 4 vCPUs (Intel Xeon).", "r²SCAN single point, 17 runs: from 6 s (8 atoms, 200 k-points, light settings) to 32 s (16 atoms, 100 k-points, spin-polarised, light settings) on 4 vCPUs (AMD EPYC), summing to 4.6 min.", "r²SCAN single point, 2 runs (16 atoms, spin-polarised, light settings): 13 s (90 k-points) and 13 s (96 k-points) on 16 vCPUs (AMD EPYC).", "r²SCAN relaxation (8 atoms, 192 k-points, 5 steps): 24 s on 4 vCPUs (AMD EPYC).", "r²SCAN single point with band energies (8 atoms, 250 k-points, bands at 138 k-points): 18 s on 4 vCPUs (AMD EPYC).", "r²SCAN single point with density of states (8 atoms, 175 k-points, 1,400-point k-mesh for the density of states): 14 s on 4 vCPUs (AMD EPYC).", "r²SCAN+SOC single point with density of states (8 atoms, 175 k-points, 1,400-point k-mesh for the density of states): 23 s on 16 vCPUs (AMD EPYC).", "Together these used 36 vCPU-minutes."]}}